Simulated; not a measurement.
{"formula": "Na", "space_group": "Im-3m", "property": "sound speeds, the Debye temperature, and rough estimates of the thermal conductivity", "method": {"name": "Christoffel's equation for sound, starting from the crystal as relaxed in PBE", "program": "dft", "run_in": "PBE", "by_quantity": ["Debye temperature, longitudinal speed of sound, transverse speed of sound: PBE, from the elastic constants"], "in_general": "The elastic constants, from strained cells in the ground state's own method, give the speeds and the Debye temperature. Cahill's model gives the conductivity of a glass, and Slack's formula a rough one for the crystal, with no scattering calculated and the anharmonicity guessed from Poisson's ratio. In our test on 51 measured crystals, with r²SCAN's elastic constants, Slack's was typically off by a factor of 2.6, either way. The ground state's own program gives the stresses. Our own scripts fit the elastic constants to them, and apply the published formulas."}, "values": {"longitudinal_sound_speed_of_a_polycrystal_in_km/s": 3.34, "shear_sound_speed_of_a_polycrystal_in_km/s": 1.64, "Debye_mean_of_the_sound_speeds_in_km/s": 1.7, "highest_sound_speed_in_any_direction_in_km/s": 3.95, "lowest_sound_speed_in_any_direction_in_km/s": 0.84, "acoustic_impedance_of_a_polycrystal_in_MRayl": 3.4, "Debye_temperature_from_the_elastic_constants_in_K": 152, "least_lattice_thermal_conductivity_at_300_K_by_Cahill's_model_in_W/(m_K)": 0.32, "lattice_thermal_conductivity_at_300_K_by_Slack's_formula_in_W/(m_K)": null}, "structure": {"cell": {"a": 4.197}, "sites": [["Na", "2a", 0, 0, 0]], "relaxed_in": "PBE", "starting_structure": "a measured one from the Crystallography Open Database"}, "notes_on_the_results": {"notes": ["Sound, from the elastic constants by the DFT code's PBE: in a polycrystal 3.34 km/s lengthwise and 1.64 in shear, from a bulk modulus of 7.8 GPa, a shear modulus of 2.8 GPa and a density of 1.03 g/cm³. Its acoustic impedance is 3.4 MRayl.", "The three waves' speeds in km/s are 2.92, 2.45 and 2.45 along a. Over all directions they range from 0.84 to 3.95.", "Debye temperature: 152 K, from a mean speed of 1.70 km/s, which is over the single crystal's directions and weights the slowest waves most.", "Cahill's model gives 0.32 W/(m K) at 300 K for the conductivity that its lattice would have as a glass, which is roughly the least that it could have.", "In PBE it is a metal, whose electrons carry and scatter heat, so Slack's estimate is left out."]}, "run_times": {"this_calculation": ["PBE relaxation in a fixed cell for the elastic constants, 2 runs (1 atom, 23×23×23 k-mesh, 1 step): 15 to 16 s each on 4 vCPUs (Intel Xeon)."]}}